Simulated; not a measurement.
{"formula": "Li2B2O4(OH)4", "space_group": "P2_1/c", "property": "lattice thermal conductivity", "of": {"temperature_K": 600}, "method": {"name": "the phonons' Boltzmann equation with three-phonon, four-phonon and isotope scattering, and wave-like tunnelling between branches, on forces from r²SCAN+rVV10", "program": "The DFT code, phono3py 4.13 and FourPhonon 1.3, with our own scripts for the force constants", "known_error": "In our tests near 300 K, some in PBEsol, crystals that were too anharmonic for this method or had imaginary modes came out at 0.3 to 4 times the measured value."}, "notes": ["An element's sites are numbered in the order in which the structure lists them.", "Wavevectors q are in the reciprocal axes of the conventional cell.", "The remaining notes are on the crystal's structure and ground state.", "The gap in r²SCAN+rVV10 is typically 20 to 30% too narrow, by our tests."], "caution": "Some of these results are doubtful; see the notes after them.", "values": {"conductivity_W_per_m_K": null}, "structure": {"cell": {"a": 6.954, "b": 7.775, "c": 4.987, "beta": 98.92}, "sites": [["Li", "4e", 0.0971, 0.1744, 0.0623], ["H", "4e", 0.3439, 0.7207, 0.2603], ["H", "4e", 0.3963, 0.1339, 0.4149], ["B", "4e", 0.2004, 0.5332, 0.0287], ["O", "4e", 0.0528, 0.6235, 0.8231], ["O", "4e", 0.1046, -0.0006, 0.7719], ["O", "4e", 0.2557, 0.127, 0.415], ["O", "4e", 0.3565, 0.6537, 0.0985]], "relaxed_in": "r²SCAN+rVV10", "starting_structure": "a measured one from the Crystallography Open Database"}, "ground_state": {"method": "r²SCAN+rVV10", "program": "dft", "energy_above_hull_meV_per_atom": 97, "magnetic_order": "none"}, "notes_on_the_results": {"notes": ["The conductivity isn't settled, since the calculation gives its phonons a mean width of 18.0% of their frequencies, counting none as over 100%, which is too wide for the method, whose limit is 8%. That width may be the method's error, since the crystal has stiff bonds, with phonons up to 3581 cm⁻¹, and where such bonds swing, as in a molecular ion, this method can overstate four-phonon scattering. Without four-phonon scattering, whose calculated rates are unsure once they are so high, the mean width would be 5.7%. The fitted force constants give no imaginary phonon.", "Much of the heat would pass by tunnelling between modes, which this method overestimates in a crystal of weakly bound layers, chains or molecules. The solution itself came to 2.06 W/(m K), as a mean over directions. That and the figures below may be far off, and count as no values. In our tests, crystals that were too anharmonic mostly came out at 0.4 to 0.9 times their measured conductivities, but CuI at 4 times. The force constants were fitted to the forces in 70 randomly displaced supercells, with Born charges found by perturbation theory with r²SCAN.", "By direction, the solution came to 2.02 W/(m K) along a, 2.09 along b and 2.16 along c, and its principal values are 1.76, 2.09 and 2.34. The lowest lies 33° from the normal to b and c. The lowest isn't settled, since much of it is tunnelling between modes, which this method overestimates across weakly bound layers or chains.", "The heat capacity is 3.75 MJ/(m³ K). In displacements as large as classical thermal motion's, the cubic forces are 23% of the harmonic ones. The strongest bonds set that figure, which says little of a loosely held atom. Over all the modes, most of which carry little heat, the phonons' widths are on average 18.0% of their frequencies, and would be 5.7% without four-phonon scattering. Four-phonon collisions make 27% of the scattering of those that carry the heat.", "Half of the heat is carried by phonons below 73 cm⁻¹, and nine tenths below 151, in a spectrum that reaches 3581 and whose widest gap runs from 1320 to 3387. Half is carried by free paths of over 7.9 nm, in modes that hold 0.52% of the heat capacity. Half is carried by phonons that are faster than 3.6 km/s, and half by those that live longer than 1.9 ps. These medians follow whichever modes still carry the heat, so more scattering can raise them.", "By frequency, in steps of 50 cm⁻¹ from zero, the shares of the heat are 19, 56, 14, 4, 1 and 1%, with 5% above 300. By branch, counted from the lowest at each wavevector, the first 6 carry 26, 27, 23, 2, 5 and 4%, and the other 90 together 13%.", "These are the 8 modes with the largest shares of the heat on this mesh of 175 wavevectors, each with its number of equivalent wavevectors, its frequency, speed and lifetime, and their joint share: branch 3 at q = (1/5, 0, 0), ×2, 74 cm⁻¹, 7.2 km/s, 3.1 ps, 5.0%; branch 3 at q = (0, 1/5, 0), ×2, 56 cm⁻¹, 6.3 km/s, 3.3 ps, 3.4%; branch 3 at q = (1/5, 1/5, 0), ×4, 77 cm⁻¹, 5.9 km/s, 1.9 ps, 3.4%; branch 2 at q = (0, 1/5, 1/7), ×4, 49 cm⁻¹, 3.7 km/s, 4.5 ps, 3.0%; branch 3 at q = (0, 0, 1/7), ×2, 62 cm⁻¹, 6.2 km/s, 2.4 ps, 2.9%; branch 2 at q = (1/5, 1/5, 0), ×4, 59 cm⁻¹, 4.9 km/s, 2.4 ps, 2.8%; branch 1 at q = (0, 0, 1/7), ×2, 22 cm⁻¹, 2.4 km/s, 15 ps, 2.7%; branch 3 at q = (0, 1/5, 1/7), ×4, 85 cm⁻¹, 5.7 km/s, 1.4 ps, 2.3%. The modes nearest Γ also stand for the longer waves that the mesh misses, so their shares, and those of the lowest frequencies, depend on the mesh. The four-phonon rates are sampled at random, so the lifetime and share of a mode that is scattered mostly that way can be far off.", "It would be 25% higher without four-phonon scattering, the same with one isotope of each element, and the same by relaxation times. Tunnelling between modes gives 46% of it, or 0.95 W/(m K), which is left out of the shares of the heat above. Our own correction for the longest sound waves, which phono3py's mesh samples poorly, gives 10% of the conductivity. In grains of 100 nm, whose walls scatter every phonon, it is 1.95 W/(m K), or 95% as much. That includes 0.95 W/(m K) of tunnelling, which was calculated again with the walls' scattering added to the modes' widths. Of the heat in those grains, tunnelling aside, half is carried below 74 cm⁻¹ and nine tenths below 154, and the lowest three branches carry 74%. Tunnelling isn't calculated again for the mean values without four-phonon scattering and with one isotope of each element, but is held at 0.95 W/(m K).", "By the fitted force constants, the lowest optical mode at Γ is 90 cm⁻¹, with 86% of its kinetic energy on O (49% on O4 and 14% on O3); and the lowest mode of the waves that double the cell, at q = (1/2, 0, 0), is 34 cm⁻¹, moving the atoms mostly along c, with 77% of its kinetic energy on O (21% on O3 and 19% on O1) and 13% on B. Under 40 cm⁻¹ the fit can be off by tens of cm⁻¹, and can hide a weak instability. A mode can be low because its atoms are heavy, so these shares needn't show which atom is held most loosely.", "At 600 K its phonons are strongly damped. Heat then also shifts their frequencies, which is left out, and can change the value by a third or more. The widths and the four-phonon share may be too high, and the conductivity too low, since the crystal has stiff bonds, with phonons up to 3581 cm⁻¹, and where such bonds swing, as in a molecular ion, this method can overstate four-phonon scattering. Hydrogen's zero-point motion is large, and its effect on the force constants is left out. In our test, r²SCAN gave LiH 1.5 times its measured conductivity, and NaH 3 times a pressed pellet's.", "A separate calculation of its harmonic spectrum, by frozen waves, found no imaginary mode at its own wavevectors."]}, "run_times": {"this_property": ["Drawing of randomly displaced supercells: 4 s on 4 vCPUs (AMD EPYC).", "r²SCAN+rVV10 single point, 74 runs: from 5 s (96 atoms, 4 k-points) to 29 s (160 atoms, 2×2×2 k-mesh) on 16 vCPUs, summing to 14 min.", "r²SCAN DFPT permittivity and Born charges with their ground state (32 atoms, 45 k-points, further k-points of its own for the field's response): 3 s on one H100 GPU.", "phono3py and FourPhonon, phonon Boltzmann transport with three-phonon scattering and randomly sampled four-phonon processes, after a fit of force constants to given forces (32 atoms, 175 three-phonon q-points): 12 min on 16 vCPUs (AMD EPYC).", "Together these used 6.9 vCPU-hours and 3 s of an H100."]}}